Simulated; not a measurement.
{"property": "XPS core-level shifts at a defect", "host": "α-quartz SiO₂", "formula": "SiO2", "space_group": "P3_221", "defect": "N on a site of O", "symbol": "N_O(-1)", "charge": -1, "series": ["Core-level shifts of the host's atoms around a guest on a site of O in α-quartz SiO₂"], "method": "Every value is calculated by DFT, and not measured, in the plane-wave PAW program VASP 6.6.1. The cell has 144 sites, on a lattice from r²SCAN in our DFT code, with one mean-value k-point, a cutoff of 410 eV and the PAW files N, O and Si_GW. The start is the lowest state of this charge in an earlier search of many sites, shapes and spins, in r²SCAN and HSE06. Its relaxation is in the meta-GGA r²SCAN, as a closed shell. That state's bonds, charges and core levels are used to choose at most three atoms, within 5.5 Å of the defect. On that structure, r²SCAN, the screened hybrid HSE06 and the GGA PBEsol give each one's binding energy as the difference of two total energies (ΔSCF), without and with a whole core hole. Its electron leaves the cell, the valence electrons relax, and the atoms and the other core electrons are held. The hole has no spin, and there is no spin–orbit coupling. Such an energy holds a constant of the PAW file, so only its shift is given, from a reference in the same supercell. Our own code aligns each cell with the perfect one by its far atoms' core levels, and takes out the potential of a charged defect's images, as Kumagai and Oba's point charges (Phys. Rev. B 89, 195205) in the crystal's calculated static permittivity. Bader charges are from critic2, with the smooth valence density summed in the whole density's basins, so they can differ from all-electron ones. The warm-ups start from neutral atoms' density, which in a charged cell draws a harmless warning from VASP's mixer (BRMIX).", "definitions": "A positive shift is to a higher binding energy. It's that between two peaks of one sample, with one Fermi level, in the limit of few defects. A defect that moves the Fermi level also moves all the peaks together, which isn't counted. A charged defect's own potential is counted, with no screening by free carriers or by a nearby defect of the other sign. The initial-state part is from the Kohn–Sham core level in the ground state, and the screening part is the rest, which is negative where the electrons screen the hole better than at the reference. The final state is the one that an SCF with a closed shell reached, and there are no satellites, widths or intensities. Few atoms lie beside a dilute defect, so a shift doesn't show that its peak could be seen. A small v is a vacancy.", "lab_check": "This method missed its lab check, whose mark was a mean miss of 25%. On 36 shifts of a host's atom with one or two known bonds changed, r²SCAN's mean miss was 0.63 eV, or 56% of the measured shifts' mean size (59% in HSE06 and 52% in PBEsol). Of the 34 that were measured at 0.3 eV or more, it gave 33 the right sign and 1 almost no shift, but it gave the smaller shift of Si–H in silicon the wrong sign. All are lines of O, C, Si, Ge or As, so no metal's line was checked, and none was measured at a lone defect in a bulk crystal. They are of the same bond at a surface, at an interface or in a film, where its strain, screening and charge differ. Our shift was too large in 13 of the 14 where our defect was charged (mostly O–H), and too small in 15 of the 22 where it was neutral. On 6 shifts between two forms of a guest, mostly in heavily doped or implanted samples, r²SCAN's mean miss was 2.55 eV (89%), with every sign right. Most of that miss is from two shifts in SiO₂ between forms of opposite charge, which it made about 2.5 times too large.", "known_error": "In our tests in r²SCAN, a cell about twice as large moved 35 shifts at 16 charged defects by a mean 0.02 eV (1.5% of their mean size) and at most 0.08, and 12 shifts at 6 neutral ones by a mean 0.04 eV (6%) and at most 0.15, at a deep defect in silicon. A cutoff of 600 eV with harder PAW files for the light elements moved 20 shifts by a mean 0.01 eV (0.7%). Like atoms' core levels in the perfect cells differ by up to 0.04 eV, and mostly by under 0.01, so a shift of under 0.1 eV means little. Searching 61 defects again, with three times the random moves, found a lower state at 7 of their 183 stable charges (4%).", "notes": ["N's own line isn't given, as this defect is the reference for N's other forms in this crystal.", "In our tests on a few gas molecules, the frozen core of this PAW file for Si made Si 2p shifts about 10% larger than all-electron ΔSCF's in PySCF with bonds to F or Cl, and about 20% with bonds to O."], "lines": [{"line": "Si 2p", "atom": "Si3", "which": "the Si whose bonds the defect changes most, or one of several such, which is on or near a site of its own, 1.6 Å from the nearest part of the defect", "neighbours_in_r²SCAN": "1 N at 1.62 Å and 3 O at 1.65 to 1.66 Å", "Bader_charge_in_r²SCAN_e": 3.17, "against": "the line of Si in the perfect crystal", "shift_eV": {"r²SCAN": -2.46, "HSE06": -2.47, "PBEsol": -2.37}, "agreement_between_methods": "The three methods agree on the sign. They span 0.10 eV, or 4% of their mean size.", "parts_in_r²SCAN_eV": {"initial_state": -2.21, "screening": -0.25}, "alignment_and_images_included_in_r²SCAN_eV": -0.73, "reference_sites_in_r²SCAN": [{"neighbours": "4 O at 1.61 to 1.62 Å", "Bader_charge_e": 3.23}]}, {"line": "O 1s", "atom": "O7", "which": "of the O at and around the defect, the one with the largest initial-state shift, which is on or near a site of its own, 2.8 Å from the nearest part of the defect", "neighbours_in_r²SCAN": "2 Si at 1.59 to 1.66 Å", "Bader_charge_in_r²SCAN_e": -1.62, "against": "the line of O in the perfect crystal", "shift_eV": {"r²SCAN": -1.51, "HSE06": -1.51, "PBEsol": -1.47}, "agreement_between_methods": "The three methods agree on the sign. They span 0.04 eV, or 3% of their mean size.", "parts_in_r²SCAN_eV": {"initial_state": -1.4, "screening": -0.11}, "alignment_and_images_included_in_r²SCAN_eV": -0.71, "reference_sites_in_r²SCAN": [{"neighbours": "2 Si at 1.61 to 1.62 Å", "Bader_charge_e": -1.62}]}], "structure_in_r²SCAN": {"shape": "One N lies on a 2-fold site of O, with 2 Si at 1.62 Å.", "largest_force_eV_per_Å": 0.02, "triplet_above_the_closed_shell_at_this_structure_and_k_point_eV": 5.25, "nearest_and_most_shifted_atoms": {"columns": "atom, x, y and z (Å from the defect's middle), Bader charge (e), and initial-state shift (eV; O 1s and Si 2p) from its own site in the perfect crystal, or for one of the defect's own atoms from its reference", "rows": ["N1 0.000 0.000 0.000 -2.23 –", "Si2 -1.511 0.266 0.509 +3.17 -2.19", "Si3 0.881 0.546 -1.242 +3.17 -2.21", "O4 2.457 0.791 -0.795 -1.62 -1.37", "O5 -2.232 -1.078 1.132 -1.62 -1.36", "O6 -1.630 1.393 1.726 -1.62 -1.38", "O7 0.968 -0.480 -2.542 -1.62 -1.40", "O8 -2.577 0.820 -0.632 -1.63 -1.38", "O9 0.421 1.967 -1.949 -1.62 -1.35", "O10 0.926 -0.578 3.000 -1.62 -0.85", "O11 2.808 -1.073 1.134 -1.62 -0.86", "Si12 3.326 0.302 0.463 +3.23 -0.93", "Si13 1.851 -1.680 2.283 +3.23 -0.74", "O14 0.284 3.176 1.161 -1.62 -0.84", "O15 0.929 -2.862 1.683 -1.62 -0.75", "Si16 -0.654 2.520 2.309 +3.23 -0.92"]}, "primitive_cell_Å": ["4.9192 0.0000 0.0000", "-2.4596 4.2602 0.0000", "0.0000 0.0000 5.4160"], "supercell_matrix": [[-2, 1, 0], [-2, -3, 0], [2, 1, 2]], "nearest_image_Å": 13}, "run_times": ["r²SCAN relaxation in VASP, with core levels and a triplet's single point (144 atoms): 1,890 s on 16 vCPUs (AMD EPYC).", "r²SCAN relaxation of the perfect cell in VASP, with core levels and Bader charges (144 atoms): 271 s on 16 vCPUs (Intel Xeon).", "r²SCAN single point in VASP, and its Bader charges in critic2, 2 runs (144 atoms): 145 to 191 s each on 16 vCPUs (AMD EPYC).", "r²SCAN single points without a core hole and with each, in VASP, from a semilocal warm-up, 3 runs (144 atoms): 248 to 455 s each on 16 vCPUs (AMD EPYC, Intel Xeon).", "HSE06 single point without a core hole, in VASP, from a semilocal warm-up, 2 runs (144 atoms): 331 to 608 s each on 16 vCPUs (AMD EPYC).", "HSE06 single point with a core hole, in VASP, from a semilocal warm-up, 4 runs (144 atoms): 610 to 1,044 s each on 16 vCPUs (AMD EPYC).", "PBEsol single points without a core hole and with each, in VASP, from a semilocal warm-up, 3 runs (144 atoms): 152 to 199 s each on 16 vCPUs (AMD EPYC, Intel Xeon).", "PBEsol single point without a core hole, in VASP, from a semilocal warm-up (144 atoms): 74 s on 16 vCPUs (Intel Xeon)."]}